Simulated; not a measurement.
{"formula": "Lu(SeO3)F", "space_group": "P2_1/m", "property": "point defect", "of": {"defect": "Hf on Lu's site"}, "method": {"name": "HSE06 supercell at one k-point, with the atoms held where r²SCAN left them after a search in PBEsol, and corrected for its size", "program": "VASP 6.6.1, with our DFT code for the band gap and the permittivities, and pydefect 0.10.1 for the correction"}, "notes": ["Charges from +1 to −1 were calculated, in a supercell of 48 atoms whose images lie 9.5 Å apart. There, at one mean-value k-point, away from Γ, VASP relaxed eleven defect structures with PBEsol, and then, with r²SCAN, the best at each charge that the defect held. A relaxation stops, often at its first step in the second functional, once it is predicted to gain under 4 meV more in the first or 8 meV in the second, and that gain is counted. One that runs out of steps may have up to 50 meV left. The size correction (after Kumagai and Oba) uses a static permittivity of 4.9 to 10.1 by axis.", "Where Hf has a partly filled d or f shell, its levels are less sure, since its structures and spins come from semilocal functionals, and a hybrid too can misplace such a shell.", "Only the nearest neighbours are listed, so longer bonds may be left out.", "The remaining notes are on the crystal's structure and ground state.", "The gap in r²SCAN is typically 20 to 30% too narrow, by our tests."], "caution": "Some of these results are doubtful; see the notes after them.", "structure": {"cell": {"a": 4.304, "b": 6.89, "c": 6.485, "beta": 95.08}, "sites": [["Lu", "2e", 0.0382, 0.25, 0.129], ["Se", "2e", 0.8181, 0.25, 0.6472], ["O", "2e", 0.0809, 0.25, 0.4732], ["O", "4f", 0.0499, 0.5725, 0.1796], ["F", "2e", 0.5372, 0.25, 0.1368]], "relaxed_in": "r²SCAN", "starting_structure": "a calculated one from the Materials Project"}, "values": {"host_band_gap_eV": 5.41, "stable_charges": [1, 0, -1], "transition_levels": [{"charges": "+1/0", "above_valence_band_eV": 3.84, "below_conduction_band_eV": 1.57}, {"charges": "0/-1", "above_valence_band_eV": 3.87, "below_conduction_band_eV": 1.54}]}, "ground_state": {"method": "r²SCAN", "program": "our DFT code", "energy_above_hull_meV_per_atom": 2, "magnetic_order": "none"}, "notes_on_the_results": {"notes": ["VASP then ran HSE06 on three of the defect's structures and on the perfect cell, with the atoms held. Those are the states that were stable in r²SCAN or might become so, with any other spin that lay lowest in PBEsol but that neither of the two could hold, and the hybrid hasn't tested any other charge. The valence-band top is the perfect cell's highest level, moved by r²SCAN's step from its k-point to the true top, and the gap of 5.4 eV is HSE06's by our DFT code.", "As the Fermi level rises through the gap, the defect's charge goes from +1 to 0, then −1. (+1/0) lies 3.84 eV above the valence-band top and 1.57 eV below the conduction-band bottom. (0/−1) lies 3.87 eV above the valence-band top and 1.54 eV below the conduction-band bottom.", "Counting from the valence-band top, the study from r²SCAN's energies, in the same gap, has (+1/0) at 3.62 eV; (0/−1) at 3.74 eV.", "At a charge of +1, it has 2 F at 2.02 Å and 5 O at 2.10 to 2.23 Å, where Lu had 2 F at 2.15 Å and 5 O at 2.22 to 2.35 Å. At a charge of 0, with one unpaired electron and 58% of the atoms' spin on one Se, it has 5 O at 1.97 to 2.26 Å and 2 F at 2.05 Å, where Lu had 2 F at 2.15 Å and 5 O at 2.22 to 2.35 Å. At a charge of −1, it has 5 O at 1.88 to 2.32 Å and 2 F at 2.07 Å, where Lu had 2 F at 2.15 Å and 5 O at 2.22 to 2.35 Å, and lies 0.3 Å off the site, and one Se atom has moved 0.9 Å off its site.", "The charge 0 is stable by only 0.02 eV, which is within this method's error, so it may not be stable at all. HSE06 often makes so wide a gap too narrow, by a few tenths of an eV or, in the widest, by over 2 eV, so levels may lie further from one edge or both than is given, and one just inside the true gap may be missed.", "Another form of this crystal is 1 meV per atom lower, so this one may be unstable to a distortion that this supercell can't hold."], "on_the_method": {"known_error": "Twenty donors' levels were 0.13 eV from measured ones on average, but the eight deeper than 0.1 eV were 0.3 off and the worst 1.2."}}, "run_times": {"this_property": ["Our DFT code, r²SCAN single point (12 atoms, 48 k-points): 7 s on 4 vCPUs (AMD EPYC).", "Our DFT code, HSE06 single point with band energies (12 atoms, 36 k-points, bands at 2 k-points): 46 s on 16 vCPUs (Intel Xeon).", "Our DFT code, r²SCAN single point with band energies (12 atoms, 112 k-points, bands at 4 k-points): 7 s on 4 vCPUs (AMD EPYC).", "Our DFT code, r²SCAN DFPT Γ-point phonons, permittivity and Born charges with their ground state (12 atoms, 48 k-points, further k-points of its own for the field's response): 30 s on 16 vCPUs (AMD EPYC).", "pydefect, finite-size charge corrections, 12 runs: 2 to 3 s each on 4 vCPUs, summing to 29 s.", "Its runs, timed or not, include those on the perfect crystal, and the semilocal search for the defect's structures."]}}